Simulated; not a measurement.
{"formula": "Tl2TbDyS4", "space_group": "P2/m", "property": "effective masses", "method": {"name": "r²SCAN+rVV10 without spin–orbit coupling or phonons, as the bare bands' conductivity masses, averaged over each edge's carriers at 300 K", "program": "Our DFT code and BoltzTraP2 26.3.1", "known_error": "We have no test with 4f electrons in the core, and in our tests against HSE06 with spin–orbit coupling, r²SCAN's mean masses were 8% off for the electrons of 12 semiconductors and 13% off for the holes of nine, which were mostly too light."}, "notes": ["A carrier's mass is the harmonic mean over directions.", "The distance to the next band is the least at one k-point, among the states within 0.1 eV of the edge.", "Spin–orbit coupling on its heavy atoms can change the masses markedly.", "Real 4f levels, which are left out, can lie within the gap, and then take the place of a band edge.", "Coordinates of k are in the reciprocal axes of the conventional cell.", "The remaining notes are on the crystal's structure and ground state.", "Tb and Dy are calculated as trivalent, with their 4f electrons held in the core, so those moments and levels are left out. Their PAW files are pslibrary's, regenerated with an added f projector that was set by agreement with VASP.", "The gap in r²SCAN+rVV10 is typically 20 to 30% too narrow, by our tests.", "With spin–orbit coupling a gap in r²SCAN+rVV10 is usually too narrow, so it needn't be nearer the real one than the gap without.", "The ground state's values with spin–orbit coupling are our DFT code's without it, plus the changes that VASP finds in r²SCAN, since our DFT code can't add it with our PAW files that hold 4f electrons in the core."], "caution": "The crystal's structure or ground state is in some doubt; see the notes after the results.", "values": {"electron_mass_mₑ": 1.1, "electron_masses_by_direction_mₑ": {"normal to the ab plane": 0.77, "along a": 1.3, "along b": 1.3}, "electron_density_of_states_mass_mₑ": 1.9, "effective_density_of_conduction_states_at_300_K_per_cm3": 6.4e+19, "conduction_bottom_at": "zone-boundary point k = (0.5, 0.5, −0.5)", "distance_to_the_next_conduction_band_eV": 0.02, "hole_mass_mₑ": 0.36, "hole_masses_by_direction_mₑ": {"normal to the ab plane": 0.2, "along b": 0.59, "along a": 0.59}, "hole_density_of_states_mass_mₑ": 0.4, "effective_density_of_valence_states_at_300_K_per_cm3": 6.3e+18, "valence_top_at": "zone-boundary point k = (0, 0, 0.5)", "distance_to_the_next_valence_band_eV": 0.8}, "structure": {"cell": {"a": 6.919, "b": 3.995, "c": 7.805, "beta": 107.19}, "sites": [["Tl", "1a", 0, 0, 0], ["Tl", "1e", 0.5, 0.5, 0], ["Tb", "1f", 0, 0.5, 0.5], ["Dy", "1g", 0.5, 0, 0.5], ["S", "2m", 0.2348, 0, 0.7007], ["S", "2n", 0.2678, 0.5, 0.2998]], "relaxed_in": "r²SCAN+rVV10", "starting_structure": "a calculated one from the Alexandria database"}, "ground_state": {"method": "r²SCAN+rVV10", "program": "our DFT code", "energy_above_hull_meV_per_atom": 0, "magnetic_order_without_4f_moments": "none"}, "notes_on_the_results": {"notes": ["The remaining notes are on the crystal's structure and ground state.", "The ground state's band edges weren't searched for again with spin–orbit coupling, so its gap with that may be too wide."]}, "run_times": {"this_property": ["Our DFT code, r²SCAN+rVV10 single point with band energies, 5 runs (8 atoms, 50 k-points): from 8 s (bands at 80 k-points) to 16 s (bands at 261 k-points) on 16 vCPUs (Intel Xeon), summing to 59 s.", "BoltzTraP2, band interpolation and Boltzmann transport (8 atoms, 5 bands, 589 irreducible k-points): 7 s on 4 vCPUs (AMD EPYC).", "Together these used 16 vCPU-minutes."]}}